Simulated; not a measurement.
{"formula": "Mg2In3TiS8", "space_group": "R-3m", "property": "band gap", "method": {"name": "HSE06, without phonons or spin–orbit coupling", "program": "dft", "known_error": "In our tests on 44 magnetic insulators of 3d metals, HSE06 missed the measured gap, mostly an edge of absorption, by 0.7 eV on average, and was usually too wide."}, "notes": ["The least direct gap is taken within one spin.", "HSE06's band edges were sought on its k-mesh, at points where the ground state's bands lie at or near their edges, and where its own levels pointed to a narrower gap. So a place that symmetry doesn't fix is usually taken from those bands, and is only rough.", "HSE06 can hold up moments and open a false gap in a compound that is really a metal, as many with one d electron or a mixed valence are.", "HSE06 with spin–orbit coupling isn't set up here for magnets.", "Spin–orbit coupling, which is left out, may change this gap.", "Coordinates of k are in the reciprocal axes of the conventional cell.", "The remaining notes are on the crystal's structure and ground state.", "r²SCAN can choose the wrong magnetic order, or give one to a crystal that really has none."], "caution": "The crystal's structure or ground state is in some doubt; see the notes after the results.", "structure": {"cell": {"a": 7.609, "c": 18.368}, "sites": [["Mg", "6c", 0, 0, 0.3759], ["In", "9d", 0.5, 0, 0.5], ["Ti", "3a", 0, 0, 0], ["S", "6c", 0, 0, 0.2423], ["S", "18h", 0.1546, 0.8454, 0.0815]], "relaxed_in": "r²SCAN", "starting_structure": "a calculated one from the Materials Project"}, "values": {"band_gap_eV": 1.88, "gap_type": "indirect", "valence_top_at": "near k = (0.33, 0.33, 0)", "conduction_bottom_at": "Γ", "least_direct_gap_eV": 2.02, "least_direct_gap_at": "Γ", "band_gap_with_spin_orbit_eV": null, "sizes_of_the_largest_moments_within_atomic_spheres_μB": {"Ti": 0.82}}, "ground_state": {"method": "r²SCAN", "program": "dft", "energy_above_hull_meV_per_atom": 33, "band_gap_eV": 0.44, "magnetic_order": "ferromagnetic", "kind_of_order_is_decided_in_this_method": false}, "notes_on_the_results": {"notes": ["Both edges belong to the majority spin.", "The remaining notes are on the crystal's structure and ground state.", "The magnetic order is undecided, since the lowest states are too close to rank with confidence.", "The gap depends on the order: in r²SCAN and on the same k-points, another state, with opposed spins and no net moment, has a gap that is 0.06 eV wider."]}, "run_times": {"this_property": ["HSE06 single point with band energies (14 atoms, 3×3×3 k-mesh, bands at 6 k-points, spin-polarised): 50 s on 16 vCPUs (AMD EPYC)."]}}